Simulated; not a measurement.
{"formula": "ZrNi9Al2", "space_group": "P4/mmm", "property": "relaxed structure and formation energy", "method": {"name": "r²SCAN", "program": "dft", "known_error": "On magnetic metals in our tests, it missed measured formation enthalpies by 0.08 eV per atom and volumes by 2% on average. Its competing phases and elements may have used any of our builds. Put on one zero, their energies agreed within 0.13 meV per atom in nine of ten, but about one magnetic run in fifty ended in another state."}, "notes": ["A learned potential took the relaxation's first steps, and DFT finished it. No distortion of lower symmetry was looked for, except any that an order of spins or orbitals brings, so the crystal may be unstable against one.", "The hull is built from a list of measured and predicted phases of these elements, in the same method. Most of those were relaxed by a learned potential and then loosely by DFT, which in a few left the potential's cell as it was.", "In our tests the cohesive energies of 22 transition metals missed by 0.4 eV per atom on average, and a compound carries its elements' errors in proportion.", "The states at the Fermi level are averaged over about 0.1 eV.", "A label such as Ni1 counts that element's sites, in the structure's order.", "The formation energy is relative to ω-Zr (lower in r²SCAN than its usual form), ferromagnetic fcc Ni and fcc Al.", "Our list of phases has no other structure of this formula, so none was compared."], "caution": "Some of these results are doubtful; see the notes after them.", "values": {"formation_energy_eV_per_atom": -0.419, "energy_above_hull_meV_per_atom": 11, "cohesive_energy_eV_per_atom": 4.98, "band_gap_eV": 0.0, "states_at_fermi_level_per_eV_per_atom": 0.59, "unenhanced_sommerfeld_coefficient_mJ_per_K2_per_mol_of_atoms": 1.38, "density_g_per_cm3": 8.05, "volume_Å3_per_atom": 11.57, "magnetic_order": "ferromagnetic", "kind_of_order_is_decided_in_this_method": false, "net_moment_μB_per_formula_unit": 1.51, "dimensions_of_bonding": 3, "is_polar": false, "nearest_neighbours_Å": {"Ni–Al": 2.48, "Ni–Ni": 2.48, "Zr–Ni": 2.56}, "neighbours": {"Zr": "12 Ni (4 at 2.56 and 8 at 2.63 Å) [cuboctahedron]", "Ni1": "4 Zr at 2.56 Å and 8 Ni at 2.63 Å [cuboctahedron]", "Ni2": "4 Al at 2.48 Å and 8 Ni (4 at 2.48 and 4 at 2.56 Å) [cuboctahedron]", "Ni3": "8 Ni at 2.48 Å and 4 Al at 2.56 Å [cuboctahedron]", "Ni4": "8 Ni (2 at 2.48, 4 at 2.56 and 2 at 2.63 Å), 2 Al at 2.49 Å and 2 Zr at 2.63 Å [cuboctahedron]", "Al": "12 Ni (4 at 2.48, 4 at 2.49 and 4 at 2.56 Å) [cuboctahedron]"}, "shortest_distances_of_other_pairs_Å": {"Al–Al": 3.39, "Zr–Al": 3.61, "Zr–Zr": 3.62}, "lowest_mixture_of_other_formulas": [{"formula": "Ni3Al", "space_group": "Pm-3m", "share_of_atoms": 0.667, "formation_energy_eV_per_atom": -0.424, "structure_is_from": "the Materials Project"}, {"formula": "ZrNi3", "space_group": "P6_3/mmc", "share_of_atoms": 0.333, "formation_energy_eV_per_atom": -0.441, "structure_is_from": "the Materials Project"}], "energy_above_that_mixture_meV_per_atom": 11}, "structure": {"cell": {"a": 3.617, "c": 10.614}, "sites": [["Zr", "1a", 0, 0, 0], ["Ni", "1c", 0.5, 0.5, 0], ["Ni", "2e", 0, 0.5, 0.5], ["Ni", "2h", 0.5, 0.5, 0.3397], ["Ni", "4i", 0, 0.5, 0.1798], ["Al", "2g", 0, 0, 0.3404]], "relaxed_in": "r²SCAN", "before_relaxation": {"source": "a calculated one from the Alexandria database", "space_group": "P4/mmm", "cell": {"a": 3.657, "c": 10.732}, "sites": [["Zr", "1a", 0, 0, 0], ["Ni", "1c", 0.5, 0.5, 0], ["Ni", "2e", 0, 0.5, 0.5], ["Ni", "2h", 0.5, 0.5, 0.3396], ["Ni", "4i", 0, 0.5, 0.1801], ["Al", "2g", 0, 0, 0.3406]]}}, "notes_on_the_results": {"notes": ["The relaxed crystal is itself among the listed phases, one from Alexandria.", "The magnetic order is undecided, since the lowest states are too close to rank with confidence. DFT often gives a metal weak moments that the real one lacks, so this one's may not be real."]}, "run_times": {"relaxation_and_ground_state": ["The learned potential PET-OMat, first guess at the structure, which DFT may not use (12 atoms): 8 s on 4 vCPUs (Intel Xeon).", "r²SCAN single point, 9 runs (12 atoms): from 13 s (324 k-points, light settings) to 34 s (324 k-points, spin-polarised, light settings) on 4 vCPUs (AMD EPYC), summing to 3.4 min.", "r²SCAN single point, 9 runs (spin-polarised): from 14 s (24 atoms, 162 k-points, light settings) to 74 s (24 atoms, 192 k-points, light settings) on 16 vCPUs (AMD EPYC), summing to 3.8 min.", "r²SCAN relaxation (12 atoms, 300 k-points, spin-polarised, 5 steps): 17 s on 16 vCPUs (AMD EPYC).", "r²SCAN single point, 7 runs (24 atoms, spin-polarised, light settings): from 97 s to 4.0 min (both of those: 200 k-points) on 16 vCPUs, summing to 20 min.", "r²SCAN single point with band energies (12 atoms, 784 k-points, bands at 164 k-points, spin-polarised): 24 s on 16 vCPUs (AMD EPYC).", "Together these used 6.7 vCPU-hours."]}}